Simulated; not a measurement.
{"formula": "Sr2Pd4InGe3", "space_group": "P-4m2", "property": "Bader charges", "method": {"name": "r²SCAN, with Bader's analysis of the density", "program": "our DFT code", "known_error": "In our tests on over 100 crystals, our DFT code's and VASP's mean charges of an element differed by 0.01 e in the median, and by about 0.3 e at most, in perchlorates, where our DFT code's match a calculation with all the electrons."}, "notes": ["Sites are numbered by element in the order of the structure's list, and are given only where an element's atoms differ by 0.05 e or more.", "A Bader charge is not an oxidation state: in a salt it's usually smaller, and in an alloy it also counts how the atoms share the space.", "Our own script averages the atoms' charges, and gives any maximum of the density on a bond between two like atoms of a non-metal or metalloid to those atoms.", "Electrons between the atoms, as in an electride, count as an atom's unless the density has a maximum there."], "structure": {"cell": {"a": 4.423, "c": 10.499}, "sites": [["Sr", "2g", 0, 0.5, 0.2432], ["Pd", "1a", 0, 0, 0], ["Pd", "1b", 0.5, 0.5, 0], ["Pd", "2g", 0, 0.5, 0.6439], ["In", "1c", 0.5, 0.5, 0.5], ["Ge", "1d", 0, 0, 0.5], ["Ge", "2g", 0, 0.5, 0.8825]], "relaxed_in": "r²SCAN", "starting_structure": "a calculated one from the Alexandria database"}, "values": {"mean_charges_e": {"Sr": 1.42, "Pd": -0.74, "In": 0.36, "Ge": -0.09}, "charges_of_unlike_sites_e": {"Pd1": -0.59, "Pd2": -0.59, "Pd3": -0.88, "Ge1": -0.22, "Ge2": -0.02}, "mean_basin_volumes_Å3": {"Sr": 18.4, "Pd": 22.2, "In": 20.5, "Ge": 19.7}}, "ground_state": {"method": "r²SCAN", "program": "our DFT code", "energy_above_hull_meV_per_atom": 24, "magnetic_order": "none"}, "run_times": {"this_property": ["Our DFT code, r²SCAN single point with Bader charges (10 atoms, 432 k-points): 41 s on 4 vCPUs (AMD EPYC)."]}}